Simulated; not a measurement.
{"formula": "Na2NiVF7", "space_group": "Imma", "property": "magnetic ground state among collinear orders", "method": {"name": "r²SCAN+U (U = 2.4 eV on Ni and 1 eV on V)", "program": "dft", "known_error": "On oxides and halides with a U in our tests, it told rightly whether a magnet has a net moment or is an antiferromagnet in 158 of 184, missed measured ordered moments by 0.3 μB on average, and gave an order to 10 of 11 that really have none. Its competing phases and elements may have used one too. Put on one zero, their energies agreed within 0.13 meV per atom in nine of ten, but about one magnetic run in fifty ended in another state."}, "notes": ["The moments are spins alone, and a site's is that within a sphere whose radius is about 0.4 of its atom's shortest bond.", "A label such as F1 counts that element's sites, in the structure's order.", "In our tests on five chlorides and bromides, the gap in r²SCAN with a U was up to 1.5 eV too narrow. We have tested no fluoride, whose gap may be several eV too narrow."], "caution": "Some of these results are doubtful; see the notes after them.", "structure": {"cell": {"a": 7.221, "b": 10.253, "c": 7.434}, "sites": [["Na", "4a", 0, 0, 0], ["Na", "4c", 0.25, 0.25, 0.25], ["Ni", "4d", 0.25, 0.25, 0.75], ["V", "4b", 0, 0, 0.5], ["F", "4e", 0, 0.25, 0.8518], ["F", "8h", 0, 0.0913, 0.2691], ["F", "16j", 0.2014, 0.1167, 0.5608]], "relaxed_in": "r²SCAN+U (U = 2.4 eV on Ni and 1 eV on V)", "starting_structure": "a calculated one from the Materials Project"}, "values": {"magnetic_order": "ferrimagnetic", "kind_of_order_is_decided_in_this_method": true, "net_moment_μB_per_formula_unit": 0.0, "site_moments_μB": {"Ni": 1.74, "V": -1.53, "F1": 0.06}, "list_of_orders": [{"order": "the ground state's order (spins opposed in none of the Ni–Ni pairs at 3.61 Å and all of the Ni–V pairs at 3.65 Å)", "energy_meV_per_magnetic_atom": -11.9}, {"order": "spins opposed in half of the Ni–Ni pairs at 3.61 Å and 3/4 of the Ni–V pairs at 3.65 Å", "energy_meV_per_magnetic_atom": -10.6}, {"order": "spins opposed in all of the Ni–Ni pairs at 3.61 Å, half of the Ni–V pairs at 3.65 Å and all of the V–V pairs at 5.13 Å", "energy_meV_per_magnetic_atom": -9.3}, {"order": "parallel spins", "energy_meV_per_magnetic_atom": 0}]}, "ground_state": {"method": "r²SCAN+U", "program": "dft", "energy_above_hull_meV_per_atom": 7}, "notes_on_the_results": {"notes": ["By their coarse meshes of k-points, the list's energies can be several meV off.", "Spins are parallel out to 3.61 Å, and opposed in all of the Ni–V pairs at 3.64 Å and in none of the V–V pairs at 5.13 Å.", "This is the lowest state found from 12 collinear starts. The list's distances and energies, per Ni or V atom, are from rougher runs with fewer k-points, on the structure relaxed from parallel spins. With the two compared states relaxed and with the full k-points, this state lies 12.1 meV per Ni or V atom below parallel spins. The list leaves out further states, from −9.2 up.", "The electrons with a U may settle in several states, and this is the lowest that a search found in this cell."]}}